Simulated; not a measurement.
{"formula": "Na4PbCe3S8", "space_group": "R-3m", "property": "relaxed structure and formation energy", "method": {"name": "r²SCAN", "program": "our DFT code", "known_error": "On compounds other than oxides and halides in our tests, it missed measured formation enthalpies by 0.06 eV per atom and volumes by 1.6% on average. Its competing phases and elements may have used any of our builds. Put on one zero, their energies agreed within 0.13 meV per atom in nine of ten, but about one magnetic run in fifty ended in another state."}, "notes": ["A learned potential took the relaxation's first steps, and DFT finished it. No distortion of lower symmetry was looked for, except any that an order of spins or orbitals brings, so the crystal may be unstable against one.", "The values with spin–orbit coupling rest on a further run, with no atom moved and the spins started along c. All the others leave it out. In our tests on six compounds, our DFT code and VASP differed by 0.01 eV per atom on average in the coupling's effect on the formation energy.", "The hull is built from a list of measured and predicted phases of these elements, in the same method. Most of those were relaxed by a learned potential and then loosely by DFT, which in a few left the potential's cell as it was.", "Without spin–orbit coupling, which lowers free atoms of Tl, Pb, Bi and Po, the cohesive energy is too high.", "The states at the Fermi level are averaged over about 0.1 eV.", "A label such as Na1 counts that element's sites, in the structure's order.", "The formation energy is relative to bcc Na, fcc Pb, fcc Ce and orthorhombic S₈.", "Our list of phases has no other structure of this formula, so none was compared.", "r²SCAN leaves the 4f electron of trivalent Ce at the Fermi level, which can make an insulator a metal. A partly filled 4f shell has several states in r²SCAN, and a calculation can end in one that is up to 0.1 eV per atom above the lowest.", "r²SCAN can give a metal moments that are too large, or that the real one lacks, and can choose the wrong order.", "The moment on Ce is the spin alone, without the orbital moment, which opposes the spin and is usually larger."], "caution": "Some of these results are doubtful; see the notes after them.", "structure": {"cell": {"a": 8.302, "c": 19.775}, "sites": [["Na", "3a", 0, 0, 0], ["Na", "9e", 0.5, 0, 0], ["Pb", "3b", 0, 0, 0.5], ["Ce", "9d", 0.5, 0, 0.5], ["S", "6c", 0, 0, 0.2447], ["S", "18h", 0.1596, 0.8404, 0.0887]], "relaxed_in": "r²SCAN", "before_relaxation": {"source": "a calculated one from the Alexandria database", "space_group": "R-3m", "cell": {"a": 8.316, "c": 19.886}, "sites": [["Na", "3a", 0, 0, 0], ["Na", "9e", 0.5, 0, 0], ["Pb", "3b", 0, 0, 0.5], ["Ce", "9d", 0.5, 0, 0.5], ["S", "6c", 0, 0, 0.2439], ["S", "18h", 0.1591, 0.8409, 0.0894]]}}, "values": {"formation_energy_eV_per_atom": -1.811, "energy_above_hull_meV_per_atom": 2, "cohesive_energy_eV_per_atom": 4.48, "band_gap_eV": 0.0, "states_at_fermi_level_per_eV_per_atom": 0.93, "unenhanced_sommerfeld_coefficient_mJ_per_K2_per_mol_of_atoms": 2.2, "density_g_per_cm3": 4.12, "volume_Å3_per_atom": 24.59, "magnetic_order": "ferrimagnetic", "kind_of_order_is_decided_in_this_method": false, "net_moment_μB_per_formula_unit": 0.67, "formation_energy_with_spin_orbit_eV_per_atom": -1.796, "band_gap_with_spin_orbit_eV": 0.0, "states_at_fermi_level_with_spin_orbit_per_eV_per_atom": 0.93, "dimensions_of_bonding": 3, "is_polar": false, "nearest_neighbours_Å": {"Ce–S": 2.81, "Na–S": 2.89, "Pb–S": 2.94}, "neighbours": {"Na1": "6 S at 2.89 Å [NaS₆ octahedron, angles 87 to 93°]", "Na2": "6 S (2 at 2.97 and 4 at 3.01 Å) [NaS₆ octahedron]", "Pb": "6 S at 2.94 Å [PbS₆ octahedron, angles 85 to 95°]", "Ce": "6 S (4 at 2.81 and 2 at 2.85 Å) [CeS₆ octahedron, angles 86 to 94°]", "S1": "3 Ce at 2.85 Å and 3 Na at 2.97 Å", "S2": "2 Ce at 2.81 Å, 3 Na (1 at 2.89 and 2 at 3.01 Å) and 1 Pb at 2.94 Å"}, "lowest_mixture_of_other_formulas": [{"formula": "Na3PbCe2S6", "space_group": "C2/m", "share_of_atoms": 0.75, "formation_energy_eV_per_atom": -1.72, "structure_is_from": "Alexandria"}, {"formula": "NaCeS2", "space_group": "R-3m", "share_of_atoms": 0.25, "formation_energy_eV_per_atom": -2.094, "structure_is_from": "the Materials Project"}], "energy_above_that_mixture_meV_per_atom": 2}, "notes_on_the_results": {"notes": ["Through its 6 S, Na1 shares edges with 6 Na and 6 Ce, and corners with 6 Pb. Through its 6 S, Na2 shares edges with 6 Na, 2 Pb and 4 Ce, and corners with 6 Ce. Through its 6 S, Pb shares edges with 6 Na and 6 Ce, and corners with 6 Na. Through its 6 S, Ce shares edges with 6 Na, 2 Pb and 4 Ce, and corners with 6 Na.", "The relaxed crystal is itself among the listed phases, one from Alexandria.", "The magnetic order is undecided, since the lowest states are too close to rank with confidence.", "The magnetic order is in doubt, since the runs that ranked the orders may have filled the orbitals differently.", "Any gap is under 0.05 eV. Its Fermi level lies less than 0.1 eV above a gap of about 0.5 eV, with 2 electrons between them for every 16 atoms, and less than 0.1 eV below a gap of about 0.7 eV, with 1 hole between them for every 16 atoms."]}, "run_times": {"relaxation_and_ground_state": ["The learned potential PET-MAD, first guess at the structure, which DFT may not use (16 atoms): 9 s on 4 vCPUs (Intel Xeon).", "Our DFT code, r²SCAN single point (16 atoms, 3×3×3 k-mesh, spin-polarised): 72 s on 4 vCPUs (Intel Xeon).", "Our DFT code, r²SCAN single point, 4 runs (spin-polarised): from 32 s (16 atoms, 128 k-points, light settings) to 6.4 min (16 atoms, 8×8×8 k-mesh) on 16 vCPUs (Intel Xeon), summing to 9.4 min.", "Our DFT code, r²SCAN relaxation (16 atoms, 5×5×5 k-mesh, spin-polarised, 4 steps): 1.8 min on 16 vCPUs (Intel Xeon).", "Our DFT code, r²SCAN single point (16 atoms, 5×5×5 k-mesh, light settings): 19 s on 4 vCPUs (Intel Xeon).", "Our DFT code, r²SCAN single point, 6 runs (spin-polarised): from 14 s (16 atoms, 5×5×5 k-mesh, light settings) to 5.4 min (16 atoms, 8×8×8 k-mesh) on 16 vCPUs (Intel Xeon), summing to 12 min.", "Our DFT code, r²SCAN relaxation, 2 runs (spin-polarised): 1.7 min (16 atoms, 8×8×8 k-mesh, 4 steps) and 4.9 min (32 atoms, 256 k-points, 5 steps) on 16 vCPUs (Intel Xeon).", "Our DFT code, r²SCAN single point with band energies, 2 runs (16 atoms, 8×8×8 k-mesh, spin-polarised): 70 s (bands at 26 k-points) and 72 s (bands at 150 k-points) on 16 vCPUs (Intel Xeon).", "Our DFT code, r²SCAN single point with density of states (16 atoms, 48 k-points, 384-point k-mesh for the density of states, spin-polarised): 37 s on 16 vCPUs (Intel Xeon).", "Our DFT code, r²SCAN+SOC single point with density of states (16 atoms, 48 k-points, 384-point k-mesh for the density of states): 88 s on 16 vCPUs (Intel Xeon).", "Together these used 9.2 vCPU-hours."]}}